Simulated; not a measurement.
{"formula": "TlGdOSe", "space_group": "P4/nmm", "property": "a calculation that gave no result", "of": {"calculation": "the peeling of one layer"}, "method": {"name": "the peeling of one layer, for the crystal as relaxed in r²SCAN+rVV10", "program": "The DFT code for the ground state"}, "notes": ["The remaining notes are on the crystal's structure and ground state.", "The ground state leaves out spin–orbit coupling, which may narrow its gap.", "Without spin–orbit coupling, a narrow gap in r²SCAN+rVV10 of a compound of Sb, Te, Hg or Tl can be too wide as well as too narrow.", "r²SCAN+rVV10 can choose the wrong magnetic order, or give one to a crystal that really has none."], "caution": "Some of these results are doubtful; see the notes after them.", "structure": {"origin_choice": 2, "cell": {"a": 3.841, "c": 12.041}, "sites": [["Tl", "2c", 0.25, 0.25, 0.3902], ["Gd", "2c", 0.25, 0.25, 0.097], ["O", "2a", 0.75, 0.25, 0], ["Se", "2c", 0.25, 0.25, 0.751]], "relaxed_in": "r²SCAN+rVV10", "starting_structure": "a calculated one from the Open Quantum Materials Database"}, "ground_state": {"method": "r²SCAN+rVV10", "program": "dft", "energy_above_hull_meV_per_atom": 41, "magnetic_order": "antiferromagnetic"}, "notes_on_the_results": {"notes": ["Those differ slightly, which adds to the error of any difference between the runs, and can by itself fail a check.", "One of the crystal's layers was to be taken out into vacuum, but the free layer's band gap or moments differ so much from the crystal's that its magnetic electrons may have settled in another state, so the two energies aren't compared.", "The remaining notes are on the crystal's structure and ground state.", "The crystal's relaxation began in space group C2 with 8 atoms in the primitive cell, and ended within 0.03 Å of the higher symmetry of space group P4/nmm."]}, "run_times": {"this_calculation": ["r²SCAN+rVV10 single point (8 atoms, 108 k-points, spin-polarised): 15 s on 16 vCPUs (Intel Xeon).", "r²SCAN+rVV10 single point (8 atoms, 36 k-points, spin-polarised, cell with vacuum): 40 s on 4 vCPUs (Intel Xeon).", "r²SCAN+rVV10 single point (8 atoms, 36 k-points, spin-polarised, cell with vacuum): 86 s on 16 vCPUs (Intel Xeon).", "Together these used 30 vCPU-minutes."]}}